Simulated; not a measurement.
{"formula": "CsRb2Au3", "space_group": "P4/mmm", "property": "orbital make-up of the electronic states", "method": {"name": "r²SCAN, with Löwdin's projections of the states", "program": "our DFT code", "known_error": "In our tests on 61 crystals, our DFT code and VASP agreed within 0.05 eV on a centre and 1 point on a share nine times in ten, but another choice of orbitals often changes a share by 10 to 60% of itself, and typically moves a centre by 0.1 eV, or by 0.3 for an early metal's d and 0.7 for a metal's p."}, "notes": ["Our DFT code projects the states on free atoms' orbitals, made orthogonal by Löwdin's method, and our own script averages over energy, so counts and shares are approximate.", "A shell's centre is the mean energy of the middle 80% of its filled states, over all its element's atoms, and its marks are the means around their 10% and 90% points. Its count includes its share of the bonds, so a formally empty shell has one too.", "Energies are from the valence-band top, and states are counted down to −12 eV, or −17 for Cs 5p and Rb 4p. A shell may have gaps between its marks, so its centre is a mean and needn't be a level. Weight in a distant band can pull a mark far out, and the centre too.", "The shares of the highest filled and the lowest empty state are means over any states that are degenerate with them. Those within 0.3 eV can differ, since a flatter band nearby can outweigh that state.", "The empty d shell of Cs isn't projected on, so the other atoms' shares take in part of that weight.", "These states are calculated without spin–orbit coupling, which would split Au 5d, Cs 5p and Rb 4p.", "The remaining notes are on the crystal's structure and ground state.", "In an intermetallic compound, boride, carbide or silicide of a transition metal, the gap in r²SCAN can be too wide as well as too narrow."], "caution": "Some of these results are doubtful; see the notes after them.", "values": {"filled_shells": {"Cs 5p": {"electrons_per_atom": 6.0, "centre_eV": -9.06, "lower_mark_eV": -9.4, "upper_mark_eV": -8.7}, "Rb 4p": {"electrons_per_atom": 6.0, "centre_eV": -11.48, "lower_mark_eV": -11.6, "upper_mark_eV": -11.3}, "Au 5d": {"electrons_per_atom": 9.9, "centre_eV": -2.63, "lower_mark_eV": -2.9, "upper_mark_eV": -2.4}}, "shares_within_0.3_eV_of_the_valence_band_top_percent": {"the rest": 100}, "shares_within_0.3_eV_of_the_conduction_band_bottom_percent": {"Au 5d": 1, "the rest": 99}, "shares_of_the_highest_filled_state_percent": {"the rest": 100}, "shares_of_the_lowest_empty_state_percent": {"the rest": 100}}, "structure": {"cell": {"a": 4.156, "c": 12.449}, "sites": [["Cs", "1a", 0, 0, 0], ["Rb", "2g", 0, 0, 0.338], ["Au", "1d", 0.5, 0.5, 0.5], ["Au", "2h", 0.5, 0.5, 0.1791]], "relaxed_in": "r²SCAN", "starting_structure": "a calculated one from the Alexandria database"}, "ground_state": {"method": "r²SCAN", "program": "our DFT code", "energy_above_hull_meV_per_atom": 19, "magnetic_order": "none"}, "notes_on_the_results": {"notes": ["The highest energy at which Cs 5p holds most of the states is −8.60 eV, and the next band begins 5.00 eV above that. The highest energy at which Rb 4p holds most of the states is −11.25 eV, and the next band begins 1.65 eV above that.", "The rest of the states lies in shells that aren't named, such as most elements' outer s, or in no orbital, as between the atoms. At the valence-band top and conduction-band bottom it is so large that the named shells are a poor description. Most metals' empty p shells aren't projected on, so their neighbours' counts and shares take in part of that weight."]}, "run_times": {"this_property": ["Our DFT code, r²SCAN single point with density of states (6 atoms, 108 k-points, 845-point k-mesh for the density of states): 9 s on 16 vCPUs (Intel Xeon)."]}}